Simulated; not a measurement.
{"formula": "Ti3Sn", "space_group": "Pm-3m", "property": "Bader charges", "method": {"name": "r²SCAN, with Bader's analysis of the density", "program": "our DFT code", "known_error": "In our tests on over 100 crystals, our DFT code's and VASP's mean charges of an element differed by 0.01 e in the median, and by about 0.3 e at most, in perchlorates, where our DFT code's match a calculation with all the electrons."}, "notes": ["A Bader charge is not an oxidation state: in a salt it's usually smaller, and in an alloy it also counts how the atoms share the space.", "Our own script averages the atoms' charges, and gives any maximum of the density on a bond between two like atoms of a non-metal or metalloid to those atoms.", "Electrons between the atoms, as in an electride, count as an atom's unless the density has a maximum there.", "The values leave out spin–orbit coupling.", "The remaining notes are on the crystal's structure and ground state.", "A real form can lie above another if it is made at high pressure or temperature. DFT can also misrank two forms, as r²SCAN puts rutile above anatase, and hcp Co above bcc.", "r²SCAN can give a metal moments that are too large, or that the real one lacks, and can choose the wrong order."], "caution": "The crystal's structure or ground state is in some doubt; see the notes after the results.", "values": {"mean_charges_e": {"Ti": 0.61, "Sn": -1.82}, "mean_basin_volumes_Å3": {"Ti": 14.8, "Sn": 29.2}}, "structure": {"cell": {"a": 4.192}, "sites": [["Ti", "3c", 0, 0.5, 0.5], ["Sn", "1a", 0, 0, 0]], "relaxed_in": "r²SCAN", "starting_structure": "a calculated one from the Materials Project"}, "ground_state": {"method": "r²SCAN", "program": "our DFT code", "energy_above_hull_meV_per_atom": 41, "magnetic_order": "ferromagnetic"}, "notes_on_the_results": {"notes": ["The remaining notes are on the crystal's structure and ground state.", "The crystal lies 41 meV per atom above another structure of this formula, one built by analogy in space group Pm-3n."]}, "run_times": {"this_property": ["Our DFT code, r²SCAN single point with Bader charges (4 atoms, 3,456 k-points, spin-polarised): 62 s on 4 vCPUs (Intel Xeon)."]}}